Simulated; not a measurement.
{"step": "Ni(EtCp)2* → Ni(cyclo[C(CHCH3)CHCHCHCH])(EtCp)* + H*", "abbreviations": {"EtCp": "ethylcyclopentadienyl, C7H9"}, "face": "NiSi(010)", "about": "Part of a network of reactions for the thermal atomic layer deposition of NiSi on itself. The slab was cut from the crystal at rev-vdW-DF2's lattice (a = 5.156, b = 3.364, c = 5.600 Å), and is 6.7 Å thick, with its lowest 40% of atoms held and Ni and Si outermost. In rev-vdW-DF2 its surface energy is 16% above that of the lowest face that was tried, (111), at chemical potentials midway between those of the film's equilibria with its two neighbouring solids. In rev-vdW-DF2's tests of this slab with Cl, CO and an adatom, a finer k-mesh than the energies' moved an energy of adsorption by up to 0.01 eV (0.9%), a wider cell (where the site was the same) by 0.05 eV (3.9%), and more held layers by 0.03 eV (2.3%), where the percentages are of those energies' mean size. Large adsorbates in the wide cell also shift the top atoms sideways, by up to 0.5 Å, which those tests don't cover. ", "method": "Plane-wave PAW DFT in our DFT code. rev-vdW-DF2 made the structures and vibrations, from starts that learned potentials proposed, and r²SCAN+rVV10, optB88-vdW and RPBE are single points on those structures. optB88-vdW is close kin to rev-vdW-DF2, so their agreement shows little, and RPBE has no dispersion, so it binds large fragments too weakly. A star marks what is adsorbed. Each fragment is alone in its cell on a clean face, where a film that grows is crowded and rough. Energies are electronic, with no zero-point energy unless they say so. The slab is Ni60Si60, with its lowest 48 atoms held, in a cell of 1.73 nm² by 27.5 Å, with a dipole correction. Its k-mesh is 2×2 shifted for structures and 3×3 shifted for energies, which are extrapolated from a Gaussian smearing of 0.2 eV. Each energy had a search for lower electronic states. rev-vdW-DF2's also tested for a magnet, and the other methods have spin only where it found one. Wavenumbers are with the slab held still, so by the reduced mass the stretch of a bond to one of its atoms is too low, by up to about half where that atom is much the lighter. Reactants and products are each at their lowest found, and apart, from runs that aren't among those timed here. For a metal complex that any cycle doses, a whole silane, H2, O2, O3 and N2O, that is only among the forms in which it lands from the gas. Free molecules and solids were relaxed in rev-vdW-DF2 too, in cells and meshes of their own, and each method has one cutoff for them and the slab. Atoms count as bonded within 1.22 times the sum of their covalent radii plus 0.1 Å, and hollows of different stacking aren't told apart.", "search": "The learned potential PET-MAD began 18 scans and 40 guesses with the bonds half made, and refined the lowest, which it also tried at 24 other places. Another learned potential climbed from 32 copies of the lowest tops. DFT tried 4 of the lowest paths, and a lower one may exist. Moves between sites and conformers are taken to be faster than the step. One calculator jumped between all these structures, which is the likely cause of any warning on its trajectory's energy.", "known_errors": ["Against 15 barriers of small molecules on Ru, Rh, Ir and NiAl, derived from measurements (three are those of functionals that match molecular beams, one of them RPBE), the mean absolute error was 0.41 eV (46% of the mean size) in rev-vdW-DF2, 0.50 (55%) in r²SCAN+rVV10, 0.35 (39%) in optB88-vdW and 0.16 (18%) in RPBE. On average rev-vdW-DF2 put the 7 from the gas 0.56 eV (77%) too low, the 5 splittings on the surface 0.29 eV (31%) too low and the 3 recombinations 0.28 eV (22%) too high. In rev-vdW-DF2, 29 differences between them of over 0.2 eV (0.87 on average) were 58% off, and 86% had the right sign. So rev-vdW-DF2 missed our pass mark (0.2 eV and 25%, with differences under 50% off and 85% right in sign). RPBE met it. Trends between faces are barely tested. No measured case had a halogen, a precursor or a large ligand, or was on Mo or a silicide.", "In all 26 whole reactions that were checked against tabulated enthalpies (of metal halides, carbonyls and RuO₄), all four methods put the way from the gaseous precursor to the film too far uphill, by a mean 1.6 to 1.9 eV a molecule (47% to 57% of the mean size). Their spread doesn't show this error, and how it's shared among the steps is unknown.", "A random 162 steps were searched again on PET-MAD alone, about three times as hard and from another seed. In rev-vdW-DF2 its top was over 0.1 eV lower (about 14% of a typical barrier) in 24, and that much higher in 11. Only 10 of the lower ones were converged saddles that lead to the products, and those were at most 0.5 eV lower.", "As a test of the program alone, VASP made r²SCAN+rVV10 single points on the same structures for 1099 steps of smaller fragments without spin. Its barriers differed from our DFT code's by a mean 0.004 eV (0.6% of their mean size), and by at most 0.03."], "outcome": "The top is a saddle that was converged on DFT's forces, with a negative curvature along its mode. DFT relaxations from its two sides gave the structures before and after it. Those could stop at 0.05 eV/Å, so either may be a shelf and no true minimum.", "top_above_the_reactants_eV": {"rev-vdW-DF2": 0.8, "r²SCAN+rVV10": 0.8, "optB88-vdW": 0.8, "RPBE": 0.87, "range": "0.07 eV, 9% of their mean size (0.00 eV without RPBE)"}, "top_above_the_free_molecule_eV": {"rev-vdW-DF2": -1.59, "r²SCAN+rVV10": -1.57, "optB88-vdW": -1.63, "RPBE": 0.15, "range": "1.78 eV, 144% of their mean size (0.06 eV without RPBE)", "signs": "differ, but only by RPBE's"}, "reaction_energy_eV": {"rev-vdW-DF2": -1.39, "r²SCAN+rVV10": -1.8, "optB88-vdW": -1.28, "RPBE": -0.14, "range": "1.66 eV, 144% of their mean size (0.52 eV without RPBE)", "signs": "agree"}, "rates": {"about": "By transition-state theory, at kT/h over the highest in free energy of the top and the two sides, with no tunnelling, diffusion or count of equivalent paths. Where two fragments meet, a constant is per site, and is to be multiplied by both coverages. The adsorbate's atoms vibrate harmonically on a rigid slab, with imaginary modes and those under 50 cm⁻¹ raised to that, which understates the entropy of what is loosely bound.", "°C": [200, 300, 400], "forward": {"rev-vdW-DF2_zero_point_change_to_the_top_eV": -0.17, "rev-vdW-DF2_prefactor_over_the_top_at_300_°C_per_s": "4.0e+12", "log10_rate_constant_per_s": {"rev-vdW-DF2": [5.8, 7.1, 7.9], "r²SCAN+rVV10": [5.9, 7.1, 8.0], "optB88-vdW": [5.8, 7.1, 7.9], "RPBE": [5.1, 6.4, 7.4], "range": [0.8, 0.7, 0.6], "range_without_RPBE": [0.1, 0.0, 0.1]}}, "backward": {"rev-vdW-DF2_zero_point_change_to_the_top_eV": 0.01, "rev-vdW-DF2_prefactor_over_the_top_at_300_°C_per_s": "2.3e+14", "log10_rate_constant_per_s": {"rev-vdW-DF2": [-9.1, -4.9, -2.0], "r²SCAN+rVV10": [-13.5, -8.6, -5.1], "optB88-vdW": [-8.0, -4.0, -1.2], "RPBE": [3.4, 5.4, 6.8], "range": [16.9, 14.0, 11.9], "range_without_RPBE": [5.5, 4.6, 3.9]}}, "from_the_gas": {"about": "Of an ideal gas that is trapped at every collision, and then either leaves or takes this step, on 15 sites a nm².", "collisions_per_site_and_s_at_10_Pa": [5200.0, 4700.0, 4300.0], "log10_chance_per_collision": {"rev-vdW-DF2": [0.0, 0.0, 0.0], "r²SCAN+rVV10": [0.0, 0.0, 0.0], "optB88-vdW": [0.0, 0.0, 0.0], "RPBE": [-8.4, -8.3, -8.2], "range": [8.4, 8.3, 8.2], "range_without_RPBE": [0.0, 0.0, 0.0]}}}, "in_rev-vdW-DF2": {"apart": {"Ni(EtCp)2*": "C to 1 Si (×2)", "Ni(cyclo[C(CHCH3)CHCHCHCH])(EtCp)*": "Ni to 2 Ni and 1 Si; C to 1 Si (×5); C to 1 Ni", "H*": "H to 1 Si"}, "along_the_path": {"before": {"eV_against_the_top_on_the_structures_mesh": -0.75, "parting_C22–H23_Å": 1.12, "bonded": "C to 1 Si (×2)"}, "top": {"eV_against_the_top_on_the_structures_mesh": 0.0, "parting_C22–H23_Å": 1.94, "bonded": "H to 1 Si; C to 1 Si (×2)"}, "after": {"eV_against_the_top_on_the_structures_mesh": -0.34, "parting_C22–H23_Å": 2.57, "bonded": "H to 1 Si; C to 1 Ni; C to 1 Si (×2)"}}, "at_the_top": {"bonds_to_the_slab_Å": {"H23–Si(s)": [1.54], "C30–Si(s)": [1.96], "C32–Si(s)": [1.97]}, "own_bonds_Å": {"C2–C6": 1.53, "Ni1–C9": 2.11, "C6–C9": 1.5, "Ni1–C10": 2.07, "C9–C10": 1.45, "Ni1–C12": 2.15, "C10–C12": 1.43, "Ni1–C14": 2.13, "C12–C14": 1.41, "Ni1–C16": 2.11, "C9–C16": 1.42, "C14–C16": 1.45, "C18–C22": 1.48, "Ni1–C25": 2.07, "C22–C25": 1.4, "Ni1–C26": 1.93, "C25–C26": 1.46, "Ni1–C28": 2.03, "C26–C28": 1.43, "C28–C30": 1.5, "C25–C32": 1.51, "C30–C32": 1.56}, "bader_charge_e": -1.41, "bader_charges_e": {"Ni1": 0.57, "C2": 0.03, "C6": 0.07, "C9": -0.08, "C10": -0.12, "C12": -0.09, "C14": -0.12, "C16": -0.12, "C18": 0.01, "C22": -0.02, "C25": -0.08, "C26": -0.14, "C28": -0.1, "C30": -0.55, "C32": -0.56}, "work_function_eV": {"clean": 5.02, "with_it": 4.07}, "largest_move_of_a_slab_atom_Å": 0.26, "wavenumbers_cm-1": "121i 31 38 45 58 72 96 104 124 139 159 177 198 220 223 241 254 281 303 345 394 413 429 459 503 561 569 580 593 614 617 642 676 747 754 760 762 784 801 817 832 837 864 883 891 896 942 959 971 997 997 1015 1026 1039 1042 1053 1057 1058 1062 1137 1175 1177 1209 1211 1245 1278 1288 1293 1318 1332 1356 1361 1369 1372 1376 1413 1426 1439 1453 1456 1474 1686 2618 2906 2917 2935 2938 2943 2961 3000 3015 3035 3071 3073 3097 3125 3129 3139 3156", "structure_Å": "Ni1 0.00 0.00 4.33; C2 -0.49 3.88 4.20; H3 -0.91 3.30 3.37; H4 -0.14 4.83 3.79; H5 -1.32 4.09 4.90; C6 0.65 3.13 4.89; H7 1.04 3.75 5.72; H8 1.49 3.01 4.19; C9 0.27 1.78 5.44; C10 1.20 0.75 5.85; H11 2.28 0.82 5.78; C12 0.47 -0.35 6.40; H13 0.90 -1.27 6.81; C14 -0.90 -0.06 6.26; H15 -1.74 -0.69 6.56; C16 -1.03 1.26 5.67; H17 -1.96 1.76 5.45; C18 -3.48 -0.72 3.01; H19 -3.81 -0.57 1.94; H20 -3.50 0.29 3.45; H21 -4.24 -1.35 3.49; C22 -2.12 -1.32 3.06; H23 -2.30 -2.43 1.48; H24 -1.97 -2.25 3.61; C25 -0.98 -0.64 2.63; C26 0.39 -1.13 2.82; H27 0.70 -2.16 3.01; C28 1.19 0.04 2.69; H29 2.27 0.04 2.84; C30 0.53 1.05 1.79; H31 0.69 2.09 2.09; C32 -0.97 0.63 1.80; H33 -1.58 1.41 2.29; Si(s) -2.06 -3.03 0.08; Si(s) 1.35 0.75 0.03; Si(s) -1.89 0.49 0.07"}}, "notes": ["Ni(EtCp)2* is taken as it lands from the gas, with no full bond from its Ni to the slab. A form with one may be much lower, and may be the one in which it lands on another face.", "Whatever has over nine atoms other than H is in a wider cell than the rest. Each energy is taken against its own cell's clean slab."], "doubts": ["Some of these results are doubtful; see the notes after them."], "notes_on_the_results": {"doubts": ["Ni(cyclo[C(CHCH3)CHCHCHCH])(EtCp)* has a ring that lies on the slab, and holds its Ni by only one carbon, so it's well on the way to splitting."]}, "run_times": ["a search for a fragment's poses with the learned potential PET-MAD (153 atoms): 1,243 s on 16 vCPUs (AMD EPYC).", "a search for a step's saddles with the learned potential PET-MAD (153 atoms): 1,799 s on 16 vCPUs (Intel Xeon).", "rev-vdW-DF2 search for a saddle and its ends in our DFT code, with the learned potential PET-MAD choosing the steps, 2 runs (153 atoms): 2,256 to 2,572 s each on 16 vCPUs (AMD EPYC).", "rev-vdW-DF2 relaxation of a slab in our DFT code (120 atoms): 128 s on 16 vCPUs (Intel Xeon).", "rev-vdW-DF2 single point on a slab in our DFT code, with a search for lower electronic states, 3 runs (120 to 153 atoms): 47 to 2,034 s each on 16 vCPUs (AMD EPYC, Intel Xeon).", "r²SCAN+rVV10 single point on a slab in our DFT code, with a search for lower electronic states, 2 runs (120 to 153 atoms): 523 to 1,125 s each on 16 vCPUs (AMD EPYC, Intel Xeon).", "optB88-vdW single point on a slab in our DFT code, with a search for lower electronic states, 2 runs (120 to 153 atoms): 124 to 210 s each on 16 vCPUs (AMD EPYC, Intel Xeon).", "RPBE single point on a slab in our DFT code, with a search for lower electronic states, 2 runs (120 to 153 atoms): 61 to 267 s each on 16 vCPUs (AMD EPYC, Intel Xeon).", "searches for saddles and their ends with a learned potential, and not DFT (153 atoms): 27 s on one shared H100.", "rev-vdW-DF2 force constants of an adsorbate by finite differences in our DFT code, 6 runs (153 atoms): 1,345 to 3,677 s each on 16 vCPUs (AMD EPYC, Intel Xeon)."]}